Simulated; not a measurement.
{"formula": "Sr3PdPt6B2", "space_group": "R-3m", "property": "optical response and colour of a metal", "method": {"name": "r²SCAN", "program": "dft", "known_error": "In our tests on 21 metals, its reflectance near 633 nm missed the measured one by 4 percentage points in the median, but by 19 to 28 in copper, TiN and AuAl₂, and in an earlier test by 38 in VN."}, "notes": ["The spectrum is that of independent particles, without local fields or spin–orbit coupling. The free electrons' damping isn't calculated, but taken as 0.1 eV. The transitions between bands are smeared by 0.1 eV, and their lifetimes, which would smooth peaks and dips, are left out.", "A reflectance is a flat surface's at normal incidence, and the colour is that of its mirror reflection in daylight. They and ε are means over polarisations. The film is free-standing and has that mean ε, and the sunlight is AM1.5G. The sphere is far smaller than the wavelength, and a value for a range is a mean over photon energy.", "The lowest plasmon is taken as the first energy at which ε₁ rises through zero with an ε₂ under 2, or under 5 if that zero is sharp. The strongest peak of energy loss can lie far higher. Over 8 eV ε₁ often grazes zero, so the plasmon can be many eV wide, and another zero could have counted. Its energy hasn't been tested against measurement."], "values": {"unscreened_plasma_energy_of_free_electrons_eV": 2.97, "least_unscreened_plasma_energy_over_polarisations_eV": 2.46, "polarisation_of_plasmon_and_onset": "along c", "lowest_plasmon_eV": 22.12, "interband_onset_eV": null, "reflectance_percent": {"450 nm": 47, "550 nm": 53, "633 nm": 60, "650 nm": 61}, "permittivity_at_633_nm": {"ε1": -6.3, "ε2": 15}, "interband_ε2": {"0.5 eV": 47, "0.75 eV": 41, "1 eV": 42, "1.25 eV": 40, "1.5 eV": 32, "2 eV": 15, "3 eV": 11, "5 eV": 6.0}, "plasmonic_quality_−ε1/ε2_at_633_nm": 0.41, "colour_CIELAB": {"L*": 78, "a*": 4, "b*": 7, "C*": 8}, "sunlight_absorbed_by_an_opaque_piece_percent": 41, "daylight_through_a_10_nm_film_percent": 32, "width_of_hyperbolic_range_eV": 0.0, "absorption_of_a_small_sphere_in_water_um2_per_um3": {"400 to 700 nm": 20, "700 to 1350 nm": 4.2}, "mean_interband_ε2_from_800_to_2500_nm": 40}, "structure": {"cell": {"a": 5.595, "c": 23.188}, "sites": [["Sr", "3a", 0, 0, 0], ["Sr", "6c", 0, 0, 0.1434], ["Pd", "3b", 0, 0, 0.5], ["Pt", "18h", 0.1655, 0.8345, 0.3979], ["B", "6c", 0, 0, 0.3313]], "relaxed_in": "r²SCAN", "starting_structure": "a calculated one from the Open Quantum Materials Database"}, "ground_state": {"method": "r²SCAN", "program": "dft", "energy_above_hull_meV_per_atom": 0, "magnetic_order": "none"}, "notes_on_the_results": {"notes": ["The free electrons' plasma energy is 2.97 eV (2.5 across c and 3.8 along c). The plasmon is given for light polarised along c, where the crystal conducts best. That polarisation's ε₁ first rises through zero at 0.91 eV, but with an ε₂ of 39 that is too damped to count as a plasmon. The lowest zero that is sharp, or has little loss, is the plasmon at 22.12 eV.", "For light polarised along c, the ε₂ of the transitions between bands is already over 1 at 0.3 eV, the lowest energy that is looked at, so no onset is given. A clear window, in which it stays under 1 just above the plasmon, is looked for only where the plasmon lies under 5 eV.", "At 633 nm, by axis, ε is −3.5 + 17i across c and −12 + 13i along c. Depending on the polarisation, it reflects 55% across c and 69% along c, a contrast of 14 points.", "The absorption of a small sphere of it in water has no strong, clear peak between 0.5 and 5 eV, but rises to 63 μm² per μm³ by 5 eV. The sphere's plasmon needs ε₁ near −3.5 and a small ε₂.", "From 4.37 eV to 4.95 eV, ε₁ is negative for one polarisation and positive for another, and that is the widest of several such stretches. But to count as hyperbolic it has to be larger in size than ε₂ in both, and no such range is 0.05 eV wide. Within that stretch it comes nearest at 4.72 eV, where ε is 0.96 + 6.1i across c and −0.85 + 5.1i along c."]}, "run_times": {"this_property": ["r²SCAN single point with independent-particle optics (12 atoms, 320 k-points, 194 bands, k·p interpolation between the k-points): 2.5 min on 4 vCPUs (AMD EPYC)."]}}